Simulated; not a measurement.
{"formula": "KTl4I5", "space_group": "Immm", "property": "effective masses", "method": {"name": "r²SCAN+rVV10 without spin–orbit coupling or phonons, as the bare bands' conductivity masses, averaged over each edge's carriers at 300 K", "program": "The DFT code and BoltzTraP2 26.3.1", "known_error": "Without spin–orbit coupling, masses in compounds of Tl, Pb, Bi, Po or At can be far off, and in our tests on two lead chalcogenides were about four times the measured ones or more."}, "notes": ["A carrier's mass is the harmonic mean over directions.", "The distance to the next band is the least at one k-point, among the states within 0.1 eV of the edge.", "Spin–orbit coupling on its heavy atoms can change the masses markedly.", "Coordinates of k are in the reciprocal axes of the conventional cell.", "The remaining notes are on the crystal's structure and ground state.", "Without spin–orbit coupling, the gap in r²SCAN+rVV10 of a halide of Tl or Pb is typically about 10% too narrow.", "With spin–orbit coupling a gap in r²SCAN+rVV10 is usually too narrow, so it needn't be nearer the real one than the gap without."], "values": {"electron_mass_mₑ": 0.48, "electron_masses_by_direction_mₑ": {"along b": 0.34, "along a": 0.38, "along c": 1.3}, "electron_density_of_states_mass_mₑ": 1.1, "effective_density_of_conduction_states_at_300_K_per_cm3": 3e+19, "conduction_bottom_at": "zone-boundary point k = (0, 0.5, 0.5)", "distance_to_the_next_conduction_band_eV": 0.13, "hole_mass_mₑ": 0.62, "hole_masses_by_direction_mₑ": {"along b": 0.4, "along a": 0.54, "along c": 2.0}, "hole_density_of_states_mass_mₑ": 1.0, "effective_density_of_valence_states_at_300_K_per_cm3": 2.5e+19, "valence_top_at": "near k = (0, 0.46, 0)", "distance_to_the_next_valence_band_eV": 0.16}, "structure": {"cell": {"a": 4.919, "b": 6.96, "c": 24.675}, "sites": [["K", "2a", 0, 0, 0], ["Tl", "4i", 0, 0, 0.2003], ["Tl", "4i", 0, 0, 0.3997], ["I", "2d", 0.5, 0, 0.5], ["I", "4j", 0.5, 0, 0.0997], ["I", "4j", 0.5, 0, 0.2999]], "relaxed_in": "r²SCAN+rVV10", "starting_structure": "a calculated one from the Alexandria database"}, "ground_state": {"method": "r²SCAN+rVV10", "program": "dft", "energy_above_hull_meV_per_atom": 17, "magnetic_order": "none"}, "run_times": {"this_property": ["r²SCAN+rVV10 single point with band energies, 6 runs (10 atoms, 25 k-points): from 11 s (bands at 32 k-points) to 27 s (bands at 320 k-points) on 16 vCPUs (Intel Xeon), summing to 2.0 min.", "BoltzTraP2, band interpolation and Boltzmann transport (10 atoms, 6 bands, 623 irreducible k-points): 11 s on 4 vCPUs (Intel Xeon).", "Together these used 33 vCPU-minutes."]}}